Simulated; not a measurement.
{"formula": "K3NiF6", "space_group": "I4/m", "property": "orbital make-up of the electronic states", "method": {"name": "r²SCAN+U (U = 2.4 eV on Ni), with Löwdin's projections of the states", "program": "our DFT code", "known_error": "In our tests on eleven compounds of Cr to Ni, VASP's U, which acts on other orbitals than our DFT code's, gave the d states 1 to 9 points more of the valence edge, in one made the lowest empty state another band's, and moved the d states' centre up by up to 0.4 eV and the anion's p down by up to 0.6 in the five where those were compared, while another choice of orbitals often changes a share by 10 to 60% of itself."}, "notes": ["Our DFT code projects the states on free atoms' orbitals, made orthogonal by Löwdin's method, and our own script averages over energy, so counts and shares are approximate.", "A shell's centre is the mean energy of the middle 80% of its filled states, over all its element's atoms, and its marks are the means around their 10% and 90% points. Its count includes its share of the bonds, so a formally empty shell has one too.", "What a shell has below the lowest energy that is counted, as in the 2s bands of N, O and F, is left out, so its count can be short.", "Energies are from the valence-band top, and states are counted down to −12 eV, or −17 for K 3p. A shell may have gaps between its marks, so its centre is a mean and needn't be a level. Weight in a distant band can pull a mark far out, and the centre too.", "The U lowers the filled states of the shell that it acts on and raises the empty ones, so these figures depend on its size.", "The shares of the highest filled and the lowest empty state are means over any states that are degenerate with them. Those within 0.3 eV can differ, since a flatter band nearby can outweigh that state.", "The rest of the states lies in shells that aren't named, such as most elements' outer s, or in no orbital, as between the atoms. Most metals' empty p shells aren't projected on, so their neighbours' counts and shares take in part of that weight.", "The remaining notes are on the crystal's structure and ground state.", "In our tests on five chlorides and bromides, the gap in r²SCAN with a U was up to 1.5 eV too narrow. We have tested no fluoride, whose gap may be several eV too narrow.", "r²SCAN+U can choose the wrong magnetic order, or give one to a crystal that really has none."], "caution": "The crystal's structure or ground state is in some doubt; see the notes after the results.", "values": {"filled_shells": {"K 3p": {"electrons_per_atom": 6.0, "centre_eV": -10.83, "lower_mark_eV": -11.0, "upper_mark_eV": -10.5}, "Ni 3d": {"electrons_per_atom": 7.9, "centre_eV": -3.16, "lower_mark_eV": -5.1, "upper_mark_eV": -1.0}, "F 2p": {"electrons_per_atom": 5.7, "centre_eV": -2.41, "lower_mark_eV": -4.5, "upper_mark_eV": -1.2}}, "shares_within_0.3_eV_of_the_valence_band_top_percent": {"F 2p": 65, "Ni 3d": 32, "the rest": 2}, "shares_within_0.3_eV_of_the_conduction_band_bottom_percent": {"Ni 3d": 54, "F 2p": 43, "the rest": 3}, "shares_of_the_highest_filled_state_percent": {"F 2p": 67, "Ni 3d": 31, "the rest": 2}, "shares_of_the_lowest_empty_state_percent": {"Ni 3d": 55, "F 2p": 42, "the rest": 3}}, "structure": {"cell": {"a": 5.874, "c": 9.064}, "sites": [["K", "2a", 0, 0, 0], ["K", "4d", 0, 0.5, 0.25], ["Ni", "2b", 0, 0, 0.5], ["F", "4e", 0, 0, 0.2778], ["F", "8h", 0.2201, 0.3695, 0]], "relaxed_in": "r²SCAN+U (U = 2.4 eV on Ni)", "starting_structure": "a calculated one from the Open Quantum Materials Database"}, "ground_state": {"method": "r²SCAN+U", "program": "our DFT code", "energy_above_hull_meV_per_atom": 3, "magnetic_order": "antiferromagnetic"}, "notes_on_the_results": {"notes": ["The highest energy at which K 3p holds most of the states is −10.48 eV, and the next band begins 4.95 eV above that.", "The remaining notes are on the crystal's structure and ground state.", "The electrons with a U may settle in several states, and this is the lowest that a search found in this cell."]}, "run_times": {"this_property": ["Our DFT code, r²SCAN+U single point with density of states (20 atoms, 48 k-points, 567-point k-mesh for the density of states, spin-polarised): 72 s on 16 vCPUs (AMD EPYC)."]}}